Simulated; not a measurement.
{"formula": "C16H20N2", "space_group": "P2_1/c", "property": "band gap", "method": {"name": "HSE06, without phonons or spin–orbit coupling, but for the values that name the coupling", "program": "dft", "known_error": ""}, "notes": ["Coordinates of k are in the reciprocal axes of the conventional cell."], "values": {"band_gap_eV": 3.77, "gap_type": "direct", "valence_top_at": "zone-boundary point k = (0.5, 0, 0)", "conduction_bottom_at": "zone-boundary point k = (0.5, 0, 0)", "least_direct_gap_eV": 3.77, "band_gap_with_spin_orbit_eV": 3.77}, "structure": {"cell": {"a": 6.262, "b": 9.928, "c": 10.252, "beta": 91.95}, "sites": [["C", "4e", 0.0376, 0.1864, 0.2878], ["C", "4e", 0.0444, 0.1947, 0.1524], ["C", "4e", 0.1073, 0.6236, 0.422], ["C", "4e", 0.1146, 0.6087, 0.152], ["C", "4e", 0.2614, 0.5458, 0.3639], ["C", "4e", 0.2686, 0.5356, 0.2268], ["C", "4e", 0.4109, 0.6036, 0.7489], ["C", "4e", 0.4331, 0.0559, 0.5305], ["H", "4e", 0.1053, 0.6274, 0.5275], ["H", "4e", 0.1518, 0.2432, 0.3479], ["H", "4e", 0.1162, 0.6076, 0.0464], ["H", "4e", 0.1645, 0.2557, 0.1071], ["H", "4e", 0.2732, 0.0557, 0.4847], ["H", "4e", 0.3207, 0.5276, 0.6924], ["H", "4e", 0.3005, 0.6556, 0.8112], ["H", "4e", 0.3744, 0.0096, 0.9253], ["H", "4e", 0.4738, 0.678, 0.681], ["H", "4e", 0.5044, 0.1538, 0.509], ["N", "4e", 0.4204, 0.0432, 0.6705]], "relaxed_in": "r²SCAN+rVV10", "starting_structure": "a measured one from the Crystallography Open Database"}, "ground_state": {"method": "r²SCAN+rVV10", "program": "dft", "energy_above_hull_meV_per_atom": 145, "band_gap_eV": 3.0, "magnetic_order": "none"}, "notes_on_the_results": {"notes": ["Spin–orbit coupling doesn't change the gap in r²SCAN on this structure, and so is taken not to change HSE06's.", "The remaining notes are on the crystal's structure and ground state.", "Its volume ends 7% smaller than in the measured structure from which it began. The calculation leaves out thermal and zero-point expansion."]}, "run_times": {"this_property": ["HSE06 single point with band energies (76 atoms, 12 k-points, bands at 6 k-points): 25 s on 16 vCPUs (AMD EPYC).", "r²SCAN single point, 2 runs (76 atoms): 9 s (16 k-points) and 11 s (60 k-points) on 16 vCPUs (AMD EPYC).", "r²SCAN single point with band energies, 2 runs (76 atoms, 16 k-points): 13 s (bands at 37 k-points) and 31 s (bands at 69 k-points) on 16 vCPUs (AMD EPYC).", "r²SCAN+SOC single point with band energies (76 atoms, 16 k-points, with a search for the band edges over many further k-points): 24 s on 16 vCPUs (AMD EPYC).", "Together these used 30 vCPU-minutes.", "Of these, the runs added for a study of the band edges with spin–orbit coupling (methods run: r²SCAN, r²SCAN+SOC) used 23 vCPU-minutes.", "A calculation may also rest on runs that weren't added for it."]}}